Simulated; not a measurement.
{"formula": "SrMg2O3", "space_group": "Immm", "property": "band gap", "method": {"name": "HSE06, without phonons or spin–orbit coupling, but for the values that name the coupling", "program": "dft", "known_error": "In our tests on four oxides of alkali or alkaline-earth metals to which it gave over 4 eV, HSE06 was 1.0 to 1.7 eV narrower than the measured band gap."}, "notes": ["In hindsight, the tests on four oxides probably overstate HSE06's error by about a fifth, since for Li₂O and CaO they set its indirect gap against a measured one that is probably direct. With its direct gaps for those two, HSE06 is about 0.8 to 1.35 eV too narrow."], "structure": {"cell": {"a": 3.354, "b": 4.139, "c": 10.55}, "sites": [["Sr", "2a", 0, 0, 0], ["Mg", "4i", 0, 0, 0.3104], ["O", "2c", 0.5, 0.5, 0], ["O", "4j", 0.5, 0, 0.2014]], "relaxed_in": "r²SCAN", "starting_structure": "a calculated one from the Open Quantum Materials Database"}, "values": {"band_gap_eV": 4.98, "gap_type": "direct", "valence_top_at": "Γ", "conduction_bottom_at": "Γ", "least_direct_gap_eV": 4.98, "band_gap_with_spin_orbit_eV": 4.98}, "ground_state": {"method": "r²SCAN", "program": "dft", "energy_above_hull_meV_per_atom": 70, "band_gap_eV": 4.09, "magnetic_order": "none"}, "notes_on_the_results": {"notes": ["Spin–orbit coupling doesn't change the gap in r²SCAN on this structure, and so is taken not to change HSE06's.", "The remaining notes are on the crystal's structure and ground state.", "The crystal's relaxation began in space group Pmmn with 12 atoms in the primitive cell, and ended within 0.03 Å of the higher symmetry of space group Immm."]}, "run_times": {"this_property": ["HSE06 single point with band energies (6 atoms, 72 k-points, bands at 1 k-point): 11 s on 16 vCPUs (AMD EPYC).", "r²SCAN+SOC single point with band energies (6 atoms, 144 k-points, with a search for the band edges over many further k-points): 12 s on 16 vCPUs (AMD EPYC).", "Together these used 6.1 vCPU-minutes.", "Of these, the runs added for a study of the band edges with spin–orbit coupling (methods run: r²SCAN+SOC) used 3.2 vCPU-minutes.", "A calculation may also rest on runs that weren't added for it."]}}